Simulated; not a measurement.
{"formula": "In3AlN4", "space_group": "Cm", "property": "shifts of the vibrations at Γ with pressure", "method": {"name": "harmonic modes at Γ, from force constants by perturbation theory in r²SCAN, in cells with 2% less and more volume, with the shape and atoms relaxed", "program": "The DFT code, with our own scripts for the modes and their slopes", "known_error": "In our tests on 14 insulators without moments, half of 62 measured slopes, all under 10 cm⁻¹ per GPa, were met within 0.4, and nine in ten within 1.1."}, "notes": ["A Grüneisen parameter is −d ln ν/d ln V, and a slope is that times the frequency over the bulk modulus, both at zero pressure and 0 K.", "In our tests, two codes' Grüneisen parameters differed by up to 0.15 for lines above 170 cm⁻¹, and mostly by up to 0.4 for those from 90 to 150, and none under 90 was compared. For a line near 90 cm⁻¹ that pressure softens fast, they were −5.9 and −4.4.", "Polar modes are taken at their transverse frequencies.", "The cell's angles change too, so the axes' changes needn't add up to the volume's."], "values": {"highest_mode_slope_cm-1_per_GPa": 6.0, "highest_mode_gruneisen_parameter": 1.43, "least_gruneisen_parameter_of_modes_from_50_cm-1": -1.0, "modes": [{"frequency_cm-1": 92, "symmetry": "A″", "allowed_in": "Raman and infrared", "gruneisen_parameter": -1.0, "slope_cm-1_per_GPa": -0.6, "kinetic_energy_and_motion": "In 91%"}, {"frequency_cm-1": 92, "symmetry": "A′", "allowed_in": "Raman and infrared", "gruneisen_parameter": -0.6, "slope_cm-1_per_GPa": -0.4, "kinetic_energy_and_motion": "In 92%"}, {"frequency_cm-1": 109, "symmetry": "A″", "allowed_in": "Raman and infrared", "gruneisen_parameter": -0.6, "slope_cm-1_per_GPa": -0.4, "kinetic_energy_and_motion": "In 93%"}, {"frequency_cm-1": 124, "symmetry": "A′", "allowed_in": "Raman and infrared", "gruneisen_parameter": -0.1, "slope_cm-1_per_GPa": -0.1, "kinetic_energy_and_motion": "In 83%"}, {"frequency_cm-1": 138, "symmetry": "A′", "allowed_in": "Raman and infrared", "gruneisen_parameter": -0.2, "slope_cm-1_per_GPa": -0.2, "kinetic_energy_and_motion": "In 81%"}, {"frequency_cm-1": 214, "symmetry": "A″", "allowed_in": "Raman and infrared", "gruneisen_parameter": 0.15, "slope_cm-1_per_GPa": 0.2, "kinetic_energy_and_motion": "Al 63%, N 24%"}, {"frequency_cm-1": 245, "symmetry": "A′", "allowed_in": "Raman and infrared", "gruneisen_parameter": 0.98, "slope_cm-1_per_GPa": 1.6, "kinetic_energy_and_motion": "In 99%"}, {"frequency_cm-1": 338, "symmetry": "A′", "allowed_in": "Raman and infrared", "gruneisen_parameter": 1.35, "slope_cm-1_per_GPa": 3.0, "kinetic_energy_and_motion": "Al 41%, In 30%, N 29%"}, {"frequency_cm-1": 341, "symmetry": "A′", "allowed_in": "Raman and infrared", "gruneisen_parameter": 1.3, "slope_cm-1_per_GPa": 2.9, "kinetic_energy_and_motion": "Al 43%, In 29%, N 27%"}, {"frequency_cm-1": 489, "symmetry": "A″", "allowed_in": "Raman and infrared", "gruneisen_parameter": 2.01, "slope_cm-1_per_GPa": 6.4, "kinetic_energy_and_motion": "N 74%, Al 23%; stretches Al–N"}, {"frequency_cm-1": 492, "symmetry": "A′", "allowed_in": "Raman and infrared", "gruneisen_parameter": 1.54, "slope_cm-1_per_GPa": 4.9, "kinetic_energy_and_motion": "N 89%"}, {"frequency_cm-1": 502, "symmetry": "A″", "allowed_in": "Raman and infrared", "gruneisen_parameter": 1.78, "slope_cm-1_per_GPa": 5.8, "kinetic_energy_and_motion": "N 90%; stretches Al–N"}, {"frequency_cm-1": 503, "symmetry": "A′", "allowed_in": "Raman and infrared", "gruneisen_parameter": 1.27, "slope_cm-1_per_GPa": 4.1, "kinetic_energy_and_motion": "N 81%"}, {"frequency_cm-1": 514, "symmetry": "A″", "allowed_in": "Raman and infrared", "gruneisen_parameter": 1.36, "slope_cm-1_per_GPa": 4.5, "kinetic_energy_and_motion": "N 92%"}, {"frequency_cm-1": 518, "symmetry": "A′", "allowed_in": "Raman and infrared", "gruneisen_parameter": 1.25, "slope_cm-1_per_GPa": 4.2, "kinetic_energy_and_motion": "N 84%"}, {"frequency_cm-1": 536, "symmetry": "A′", "allowed_in": "Raman and infrared", "gruneisen_parameter": 1.56, "slope_cm-1_per_GPa": 5.5, "kinetic_energy_and_motion": "N 76%, Al 23%; stretches Al–N"}, {"frequency_cm-1": 556, "symmetry": "A″", "allowed_in": "Raman and infrared", "gruneisen_parameter": 1.28, "slope_cm-1_per_GPa": 4.6, "kinetic_energy_and_motion": "N 92%"}, {"frequency_cm-1": 593, "symmetry": "A′", "allowed_in": "Raman and infrared", "gruneisen_parameter": 1.58, "slope_cm-1_per_GPa": 6.1, "kinetic_energy_and_motion": "N 77%, Al 21%; stretches Al–N"}, {"frequency_cm-1": 617, "symmetry": "A′", "allowed_in": "Raman and infrared", "gruneisen_parameter": 1.32, "slope_cm-1_per_GPa": 5.3, "kinetic_energy_and_motion": "N 95%"}, {"frequency_cm-1": 627, "symmetry": "A′", "allowed_in": "Raman and infrared", "gruneisen_parameter": 1.31, "slope_cm-1_per_GPa": 5.4, "kinetic_energy_and_motion": "N 98%"}, {"frequency_cm-1": 645, "symmetry": "A′", "allowed_in": "Raman and infrared", "gruneisen_parameter": 1.43, "slope_cm-1_per_GPa": 6.0, "kinetic_energy_and_motion": "N 92%; stretches Al–N"}], "bulk_modulus_GPa": 154, "percent_change_of_axes_for_1_percent_of_volume": {"a": 0.32, "b": 0.36, "c": 0.33}}, "structure": {"cell": {"a": 12.596, "b": 3.421, "c": 5.952, "beta": 117.86}, "sites": [["In", "2a", 0, 0, 0], ["In", "2a", 0.2424, 0, 0.9055], ["In", "2a", 0.4867, 0, 0.4897], ["Al", "2a", 0.7442, 0, 0.4169], ["N", "2a", 0.1964, 0, 0.2227], ["N", "2a", 0.4326, 0, 0.0973], ["N", "2a", 0.6818, 0, 0.6555], ["N", "2a", 0.9157, 0, 0.5901]], "relaxed_in": "r²SCAN", "starting_structure": "an ordered model of a disordered alloy, made by putting other elements into a structure from the Materials Project or the Crystallography Open Database and relaxing it with the learned potential PET-OMat"}, "ground_state": {"method": "r²SCAN", "program": "dft", "energy_above_hull_meV_per_atom": 69, "magnetic_order": "none"}, "notes_on_the_results": {"notes": ["A separate calculation of its harmonic spectrum, by frozen waves, found no imaginary mode at its own wavevectors.", "The remaining notes are on the crystal's structure and ground state.", "At its size, the gap in r²SCAN is typically 20 to 40% too narrow, by our tests, and can be under half the real one."]}, "run_times": {"this_property": ["r²SCAN relaxation in a fixed cell, 7 runs (8 atoms, 384 k-points): from 7 s (1 step) to 16 s (4 steps) on 16 vCPUs (AMD EPYC), summing to 83 s.", "r²SCAN DFPT Γ-point phonons with their ground state, 3 runs (8 atoms, 384 k-points): 30 to 37 s each on 16 vCPUs (AMD EPYC), summing to 99 s.", "Together these used 49 vCPU-minutes."]}}